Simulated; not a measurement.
{"material": "amorphous As₁₇Ge₁₆Se₆₇", "nominal_atomic_percent": {"As": 17.0, "Ge": 16.0, "Se": 67.0}, "how_its_cells_were_made": "A learned potential (a NEP) cooled 6 melts of about 100 atoms (starting temperature 1200 K) at 0.7 K/ps, under 0.3 GPa, and another, PET-MAD, annealed them. VASP, in r²SCAN+rVV10 without spin, then relaxed each glass's atoms and volume at 0 K. The melts were cooled under a load, which was chosen to bring six trial glasses near their measured densities. So fast a quench leaves more disorder than a real glass has, and the composition may really crystallise or unmix.", "cell": "Number 1 of 6. One cell's values scatter about the glass's.", "atoms_in_the_cell": {"As": 16, "Ge": 16, "Se": 65}, "structure": {"method": "A learned potential's quench, last relaxed in r²SCAN+rVV10 by our DFT code.", "cubic_cell_side_angstrom": 14.237, "positions_angstrom": {"As": [[1.78, 11.02, 2.26], [4.94, 7.96, 9.53], [4.15, 5.19, 12.88], [2.75, 4.98, 2.78], [0.31, 6.83, 12.32], [7.37, 1.81, 5.0], [4.42, 1.75, 6.65], [11.04, 6.92, 7.46], [13.58, 13.33, 10.44], [12.42, 9.69, 9.75], [10.55, 7.55, 11.78], [2.87, 1.87, 13.28], [10.17, 13.64, 11.33], [7.6, 7.56, 4.4], [5.02, 11.2, 0.06], [13.72, 1.7, 0.29]], "Ge": [[13.83, 12.69, 4.42], [10.56, 13.03, 2.86], [6.37, 10.78, 9.53], [1.48, 1.43, 3.02], [1.69, 9.73, 5.42], [8.23, 4.55, 2.67], [11.26, 1.19, 8.58], [10.94, 6.61, 3.94], [2.48, 13.81, 10.78], [2.48, 8.78, 13.76], [5.5, 9.8, 6.18], [9.26, 3.18, 9.83], [6.8, 4.49, 11.24], [2.27, 6.1, 5.79], [10.58, 6.01, 0.37], [7.74, 13.05, 1.44]], "Se": [[1.32, 8.84, 3.25], [4.65, 3.15, 14.2], [6.97, 6.53, 2.29], [13.78, 11.93, 2.21], [2.29, 8.06, 11.51], [7.33, 10.82, 0.72], [8.31, 13.17, 3.73], [10.05, 9.83, 9.29], [5.57, 0.24, 5.09], [4.07, 10.22, 9.61], [12.27, 6.28, 2.02], [6.29, 9.53, 3.97], [1.51, 14.11, 4.78], [1.56, 8.0, 7.02], [0.49, 3.9, 0.06], [13.61, 2.43, 2.59], [6.8, 2.7, 2.83], [5.45, 7.64, 7.15], [6.95, 12.51, 11.08], [3.68, 13.42, 8.77], [7.09, 8.67, 10.38], [9.44, 7.95, 13.92], [0.67, 1.1, 11.01], [9.38, 2.29, 7.63], [13.4, 3.12, 6.49], [10.63, 13.18, 8.99], [8.96, 11.65, 11.95], [9.62, 4.72, 4.59], [4.16, 6.14, 4.39], [11.7, 5.53, 12.59], [0.96, 7.18, 0.4], [2.52, 4.5, 7.55], [11.72, 13.64, 4.86], [12.6, 7.29, 9.27], [0.75, 5.35, 4.12], [12.26, 12.99, 12.41], [4.5, 4.37, 10.63], [8.41, 5.39, 9.73], [12.59, 6.92, 5.6], [5.7, 14.2, 1.12], [13.31, 0.96, 7.41], [1.62, 0.39, 0.75], [10.61, 11.24, 1.5], [4.33, 12.52, 2.03], [6.97, 11.32, 7.31], [1.18, 11.81, 10.87], [4.14, 0.05, 12.4], [5.23, 0.94, 8.76], [11.51, 2.65, 10.46], [3.36, 2.71, 3.54], [12.15, 9.36, 12.12], [7.74, 2.31, 11.44], [6.48, 5.89, 13.11], [10.28, 9.19, 7.06], [14.07, 11.06, 6.13], [1.06, 4.47, 12.05], [0.24, 4.41, 8.11], [3.56, 11.15, 5.82], [10.69, 0.92, 1.7], [1.5, 10.9, 14.08], [9.66, 8.57, 3.64], [9.07, 0.33, 0.11], [6.17, 3.38, 6.54], [4.58, 8.85, 0.58], [9.35, 4.04, 0.66]]}}, "density": {"method": "The volume that VASP's r²SCAN+rVV10 gave after the learned potential's quench.", "known_error": "It was about 4% under the measured density in 32 chalcogenide glasses and films.", "g_per_cm3": 4.31}, "thermal_conductivity": {"method": "Calculated by the harmonic theory of Allen and Feldman, in r²SCAN+rVV10 without spin, by our plane-wave PAW DFT code. That relaxed the cell's atoms again at its volume, to 0.003 eV/Å, and found its force constants by perturbation theory, at 300 eV and Γ. They were interpolated to 4×4×4 wavevectors, with the long-ranged forces of the Born charges. A mode's diffusivity sums its couplings to the others by the heat flux, and we gave that sum's delta function a Gaussian's standard deviation of 0.4 meV, which is four spacings of the lower half of the modes. The modes have Bose–Einstein statistics, and the structure is frozen at every temperature. Anharmonicity, the long free paths of sound waves, any electrons' heat and a film's interfaces are left out.", "known_error": "It usually reads low, and it failed its check on changes. For about 35 chalcogenide glasses and films at room temperature, it gave a median of about 0.75 of the measured value, and 0.6 to 1.15 for eight in ten. Most bulk selenides read about 0.7, as did Ge₂Sb₂Te₅, the best-measured film, while one laboratory's films and two Te-rich glasses mostly read high. It followed the changes among bulk Ge–Ga–Se glasses, but among like tellurides it did worse than assuming none. Other temperatures are unchecked, and many such glasses soften or crystallise below 600 K.", "at_300_k_w_per_m_k": 0.141, "along_x_y_and_z_at_300_k_w_per_m_k": [0.16, 0.139, 0.124], "by_temperature_w_per_m_k": {"100 K": 0.126, "150 K": 0.134, "200 K": 0.138, "250 K": 0.14, "300 K": 0.141, "400 K": 0.142, "500 K": 0.143, "600 K": 0.143}}, "dielectric_response": {"method": "Perturbation theory in r²SCAN+rVV10 by our DFT code, on one shifted k-point, with the ions' part from the harmonic modes at Γ. One soft mode can dominate that part in a cell.", "known_error": "These weren't checked against measurements, and defect levels in a quenched cell's gap can inflate them. In 99 chalcogenide cells the electronic constant was a median 6% above that of a method in VASP, and the static one 9%. In this cell, the program warned that the k-points may be too few for this response.", "electronic_dielectric_constant": 6.95, "static_dielectric_constant": 10.1, "mean_born_charges_e": {"As": 1.72, "Ge": 2.45, "Se": -1.03}}, "run_times": ["r²SCAN+rVV10 relaxation, perturbation theory with a field and Allen–Feldman sums in our DFT code (97 atoms): 1,032 s on 16 vCPUs (AMD EPYC)."]}